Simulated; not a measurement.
{"formula": "SnSe5", "space_group": "C2/m", "property": "electronic permittivity and Born charges", "method": {"name": "HSE06 perturbation theory, with the ions held, on the structure from r²SCAN+rVV10", "program": "dft", "known_error": "In our tests of HSE06 on 19 crystals without moments, the electronic permittivity was typically 2% from the measured one, and at worst 35% too low."}, "notes": ["Those differ slightly, which adds to the error of any difference between the runs, and can by itself fail a check.", "The structure's stability wasn't tested in HSE06.", "The values leave out spin–orbit coupling."], "caution": "Some of these results are doubtful; see the notes after them.", "values": {"electronic_permittivity": null, "refractive_index": null, "principal_refractive_indices": null, "birefringence": null, "reflectance_below_the_gap": null, "electronic_polarisability_Å3_per_formula_unit": null, "electronic_permittivity_tensor": null, "born_charges_e": null}, "structure": {"cell": {"a": 12.601, "b": 3.793, "c": 6.462, "beta": 100.25}, "sites": [["Sn", "2a", 0, 0, 0], ["Se", "2d", 0, 0.5, 0.5], ["Se", "4i", 0.127, 0, 0.3845], ["Se", "4i", 0.372, 0, 0.1244]], "relaxed_in": "r²SCAN+rVV10", "starting_structure": "a calculated one from the Open Quantum Materials Database"}, "ground_state": {"method": "r²SCAN+rVV10", "program": "dft", "energy_above_hull_meV_per_atom": 102, "magnetic_order": "none"}, "notes_on_the_results": {"notes": ["The numbers that follow are only as calculated, and are too unsure to count as results. The response to a field didn't converge with the k-points of our usual mesh, and no finer one was run.", "Electronic permittivity ε∞, with the ions held: 17.89 along b, and from 7.94 to 14.93 in the plane of a and c, with a mean of 13.59. Well below the gap and above the vibrations, the mean gives a refractive index of 3.686, and the birefringence is 1.413. Light that passes straight through the layers has indices of 3.861 and 4.230, which differ by 0.370.", "Born charges in e, as means over directions: Sn +4.33 (principal values +0.80, +4.99 and +7.21), Se1 +6.46 (principal values +1.83, +6.37 and +11.18), Se2 −2.98 (principal values −6.11, −2.46 and −0.37), Se3 −2.42 (principal values −4.52, −1.98 and −0.76).", "Where the gap without exact exchange is narrow or closed, as it is here, HSE06's electronic permittivity can be far off.", "The remaining notes are on the crystal's structure and ground state.", "The crystal's relaxation began in space group P-1 with 6 atoms in the primitive cell, and ended within 0.03 Å of the higher symmetry of space group C2/m.", "In r²SCAN+rVV10, a gap as narrow as this crystal's is often half the real one, or less."]}, "run_times": {"this_property": ["HSE06 single point (6 atoms, 60 k-points): 18 s on 16 vCPUs (AMD EPYC).", "HSE06 DFPT permittivity and Born charges with their ground state (6 atoms, 60 k-points): 18 min on 16 vCPUs (AMD EPYC).", "r²SCAN DFPT permittivity and Born charges with their ground state (6 atoms, 60 k-points): 46 s on 16 vCPUs (AMD EPYC).", "r²SCAN DFPT permittivity and Born charges with their ground state (6 atoms, 168 k-points, 1,008-point k-mesh for the density and further k-points of its own for the field's response): 3.5 min on 16 vCPUs (AMD EPYC).", "Together these used 6.0 vCPU-hours."]}}